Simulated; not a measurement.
{"formula": "YCoRu2Ga4", "space_group": "R-3m", "property": "Bader charges", "method": {"name": "r²SCAN, with Bader's analysis of the density", "program": "our DFT code", "known_error": "In our tests on over 100 crystals, our DFT code's and VASP's mean charges of an element differed by 0.01 e in the median, and by about 0.3 e at most, in perchlorates, where our DFT code's match a calculation with all the electrons."}, "notes": ["Sites are numbered by element in the order of the structure's list, and are given only where an element's atoms differ by 0.05 e or more.", "A Bader charge is not an oxidation state: in a salt it's usually smaller, and in an alloy it also counts how the atoms share the space.", "Our own script averages the atoms' charges, and gives any maximum of the density on a bond between two like atoms of a non-metal or metalloid to those atoms.", "Electrons between the atoms, as in an electride, count as an atom's unless the density has a maximum there.", "The remaining notes are on the crystal's structure and ground state.", "r²SCAN puts the magnetic metals Cr, Fe and Co too low in energy beside many of their compounds, so one that has been made can seem unstable, most of all where that element is among its competing phases."], "caution": "The crystal's structure or ground state is in some doubt; see the notes after the results.", "values": {"mean_charges_e": {"Y": 1.71, "Co": -0.17, "Ru": -0.97, "Ga": 0.1}, "charges_of_unlike_sites_e": {"Ga1": 0.41, "Ga2": -0.21}, "mean_basin_volumes_Å3": {"Y": 15.9, "Co": 11.8, "Ru": 20.0, "Ga": 14.5}}, "structure": {"cell": {"a": 4.166, "c": 25.15}, "sites": [["Y", "3a", 0, 0, 0], ["Co", "3b", 0, 0, 0.5], ["Ru", "6c", 0, 0, 0.2363], ["Ga", "6c", 0, 0, 0.1338], ["Ga", "6c", 0, 0, 0.4033]], "relaxed_in": "r²SCAN", "starting_structure": "a calculated one from the Alexandria database"}, "ground_state": {"method": "r²SCAN", "program": "our DFT code", "energy_above_hull_meV_per_atom": 110, "magnetic_order": "antiferromagnetic"}, "notes_on_the_results": {"notes": ["The remaining notes are on the crystal's structure and ground state.", "Only some starts reach its moments, and DFT often gives such a metal moments that the real one lacks, so this one's may not be real."]}, "run_times": {"this_property": ["Our DFT code, r²SCAN single point with Bader charges (16 atoms, 400 k-points, spin-polarised): 87 s on 16 vCPUs (AMD EPYC)."]}}